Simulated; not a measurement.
{"formula": "La5CrPb3", "space_group": "P-62m", "property": "magnetic ground state among collinear orders", "method": {"name": "r²SCAN", "program": "dft", "known_error": "On metals of V to Ni other than oxides and halides in our tests, it told rightly whether a magnet has a net moment or is an antiferromagnet in 82 of 96, made strong magnets' net moments 14% too large on average, and gave moments to 13 of 22 that have no magnetic order. Its competing phases and elements may have used any of our builds. Put on one zero, their energies agreed within 0.13 meV per atom in nine of ten, but about one magnetic run in fifty ended in another state."}, "notes": ["The moments are spins alone, and a site's is that within a sphere whose radius is about 0.4 of its atom's shortest bond.", "A label such as La3 counts that element's sites, in the structure's order.", "The values with spin–orbit coupling rest on a further run, with no atom moved and the spins started along c. All the others leave it out.", "r²SCAN puts the magnetic metals Cr, Fe and Co too low in energy beside many of their compounds, so one that has been made can seem unstable, most of all where that element is among its competing phases.", "Plain r²SCAN's moments in the antiferromagnetic metals that we tested were about right where the measured ones are large, but 1 to 2 μB too high where those are about 2 μB or less. Plain r²SCAN also gives moments, small or large, to many metals that have no magnetic order."], "caution": "Some of these results are doubtful; see the notes after them.", "structure": {"cell": {"a": 9.848, "c": 6.972}, "sites": [["La", "3f", 0.258, 0, 0], ["La", "3g", 0.705, 0, 0.5], ["La", "4h", "1/3", "2/3", 0.2332], ["Cr", "2e", 0, 0, 0.3142], ["Pb", "3f", 0.6149, 0, 0], ["Pb", "3g", 0.3618, 0, 0.5]], "relaxed_in": "r²SCAN", "starting_structure": "a calculated one from the Materials Project"}, "values": {"magnetic_order": "antiferromagnetic", "kind_of_order_is_decided_in_this_method": true, "net_moment_μB_per_formula_unit": 0.0, "site_moments_μB": {"La3": [0.2, -0.2], "La1": [0.14, -0.14], "Cr": [3.76, -3.76], "Pb1": [0.08, -0.08]}, "with_spin_orbit": {"sizes_of_spin_moments_μB": {"La": {"from": 0.0, "to": 0.2}, "Cr": 3.76}}, "without_it_on_the_same_k_points": {"sizes_of_spin_moments_μB": {"La": {"from": 0.0, "to": 0.2}, "Cr": 3.76}}, "list_of_orders": [{"order": "parallel spins", "energy_meV_per_magnetic_atom": 0}, {"order": "parallel spins with the moments on La reversed", "energy_meV_per_magnetic_atom": 12.5}, {"order": "spins opposed in all of the Cr–Cr pairs at 3.46 Å and none at 9.89 Å", "energy_meV_per_magnetic_atom": 18.3}, {"order": "spins opposed in none of the Cr–Cr pairs at 3.46 Å and 1/3 at 9.89 Å", "energy_meV_per_magnetic_atom": 22}, {"order": "the ground state's order (spins opposed in half of the Cr–Cr pairs at 3.46 Å and none at 9.89 Å)", "energy_meV_per_magnetic_atom": 38}]}, "ground_state": {"method": "r²SCAN", "program": "dft", "energy_above_hull_meV_per_atom": 135}, "notes_on_the_results": {"notes": ["By their coarse meshes of k-points, the list's energies can be several meV off.", "The crystal's relaxation began in space group P6_3/mcm with 18 atoms in the primitive cell, and didn't keep that symmetry.", "Spins are opposed in all of the Cr–Cr pairs at 2.59 Å. The spins form (001) layers 2.6 to 4.4 Å apart, two up and two down.", "This is the lowest state found from eight collinear starts. The list's distances and energies, per Cr, are from rougher runs with fewer k-points, on the structure to which parallel spins first relaxed. With the two compared states relaxed and with the full k-points, this state lies 81 meV per Cr below parallel spins. The list leaves out further states, from +36 up.", "This order ends lower than in the list, after a relaxation that shifts atoms by up to 0.44 Å.", "Parallel spins gain 19.9 meV per Cr by a distortion that changes the crystal's symmetry, to which an opposed order led, and the comparison allows for that."]}}